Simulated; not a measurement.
{"formula": "Ag(NO3)2", "space_group": "P2_1/c", "property": "band gap and magnetic moments under pressure", "method": {"name": "r²SCAN+rVV10, from cells of slightly less and more volume with the shape and atoms relaxed, at 0 K", "program": "dft", "known_error": "In our tests of r²SCAN on nine mostly stiff crystals without moments, the gap's dE/d ln V was on average 1.0 eV from the measured one and its dE/dP 7 meV per GPa, though a soft crystal's error per GPa can be many times that, and those tests say nothing of a magnet's slopes."}, "notes": ["Its molecules, chains or layers are only weakly bound to one another, so the modulus, and any slope per GPa, is rough.", "The remaining notes are on the crystal's structure and ground state.", "Without a U, the gap in r²SCAN+rVV10 of a compound with moments on an open d shell can be several times too narrow.", "r²SCAN+rVV10 can choose the wrong magnetic order, or give one to a crystal that really has none."], "caution": "Some of these results are doubtful; see the notes after them.", "values": {"gap_slope_with_pressure_meV_per_GPa": 16.6, "gap_slope_with_log_volume_eV": -0.46, "least_direct_gap_slope_with_log_volume_eV": 0.02, "log_moment_slope_with_log_volume": 0.05, "hydrostatic_bulk_modulus_GPa": 27.5}, "structure": {"cell": {"a": 4.392, "b": 6.336, "c": 8.26, "beta": 108.83}, "sites": [["Ag", "2a", 0, 0, 0], ["N", "4e", 0.3088, 0.1845, 0.3295], ["O", "4e", 0.0336, 0.2069, 0.2173], ["O", "4e", 0.3751, 0.198, 0.9608], ["O", "4e", 0.5053, 0.058, 0.3141]], "relaxed_in": "r²SCAN+rVV10", "starting_structure": "a guess, made by putting other elements into another crystal's structure, and relaxing or resizing it with learned potentials"}, "ground_state": {"method": "r²SCAN+rVV10", "program": "dft", "energy_above_hull_meV_per_atom": 0, "band_gap_eV": 0.41, "magnetic_order": "ferromagnetic", "kind_of_order_is_decided_in_this_method": false}, "notes_on_the_results": {"notes": ["With 2% less and more volume (steps of 0.02 in ln V), and the shape and atoms relaxed, in the same magnetic order, the pressure changes by +0.60 and −0.50 GPa, which is a bulk modulus of 27.5 GPa. Each 1% of volume changes a by 0.70%, b by 0.10% and c by 0.20%, and the angles too.", "The r²SCAN+rVV10 gap changes by +9 meV when squeezed and by −9 meV when stretched, so dE/d ln V is −0.46 eV and dE/dP is 16.6 meV per GPa.", "The least direct gap changes by −1 meV when squeezed and by 0 meV when stretched, so its dE/d ln V is 0.02 eV and its dE/dP is −0.7 meV per GPa.", "The integral of the spin density's size, which is 0.13 μB per atom, changes by −0.10% when squeezed and by +0.09% when stretched, so d ln m/d ln V is 0.05. The net moment doesn't change.", "A slope of under 1 eV in the volume is within the method's error, so even its sign is unsure.", "The remaining notes are on the crystal's structure and ground state.", "The magnetic order is undecided, since the lowest states are too close to rank with confidence.", "The gap depends on the order: in r²SCAN+rVV10 and on the same k-points, another state, with opposed spins and no net moment, has a gap that is 0.26 eV wider."]}, "run_times": {"this_property": ["r²SCAN+rVV10 relaxation in a fixed cell, 7 runs (18 atoms, 168 k-points, spin-polarised): from 14 s (1 step) to 48 s (6 steps) on 16 vCPUs, summing to 3.2 min.", "r²SCAN+rVV10 single point with band energies, 3 runs (18 atoms, 168 k-points, spin-polarised): from 17 s to 19 s (both of those: bands at 70 k-points) on 16 vCPUs (AMD EPYC), summing to 53 s.", "Together these used 66 vCPU-minutes."]}}